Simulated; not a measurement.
{"formula": "C9H7AgBF4N7", "space_group": "P2_1/m", "property": "refractive index and optical absorption", "method": {"name": "r²SCAN+rVV10 by independent particles, moved to HSE06's gap, without excitons, local fields, phonons or spin–orbit coupling", "program": "dft", "known_error": "In our tests on 54 crystals with direct gaps over 1.2 eV, it missed the refractive index measured below the gap by 3% on average, while Abbe numbers were about a quarter too high, and absorption near the edge was often only half the measured."}, "notes": ["Local fields would lower the index and the absorption most for light polarised perpendicular to its chains.", "The onsets share the error of HSE06's gap. In our tests on 80 compounds of Cu or Ag, HSE06 missed the measured gap by 0.35 eV on average, and was usually too narrow.", "Coordinates of k are in the reciprocal axes of the conventional cell.", "The remaining notes are on the crystal's structure and ground state.", "r²SCAN+rVV10 puts Cu's and Ag's filled d levels too high, so such a compound's gap is typically 0.6 to 1.1 eV too narrow, and can close."], "values": {"refractive_index_at_long_wavelengths": 1.74, "electronic_permittivity": 3.04, "refractive_index_at_589_nm": 1.78, "refractive_index_at_589_nm_by_polarisation": {"at 31° from c": 1.51, "at 28° from a": 1.85, "along b": 1.96}, "birefringence_at_long_wavelengths": 0.402, "birefringence_at_589_nm": 0.453, "abbe_number": 23, "onset_of_direct_absorption_at_1_per_μm_eV": 3.99, "onset_above_band_gap_eV": 0.81, "onset_of_direct_absorption_at_10_per_μm_eV": 4.49, "direct_absorption_at_589_nm_per_μm": 0, "efficiency_of_an_ideal_solar_cell_0.5_μm_thick_by_direct_absorption_percent": 0.6}, "structure": {"cell": {"a": 5.572, "b": 14.155, "c": 7.602, "beta": 92.92}, "sites": [["Ag", "2a", 0, 0, 0], ["B", "2e", 0.0495, 0.25, 0.4301], ["C", "2e", 0.0365, 0.25, 0.9752], ["C", "4f", 0.3313, 0.1717, 0.8508], ["C", "4f", 0.3304, 0.0181, 0.3132], ["C", "4f", 0.3587, 0.5768, 0.2865], ["C", "4f", 0.4673, 0.5608, 0.759], ["N", "2e", 0.4478, 0.25, 0.8111], ["N", "4f", 0.1274, 0.1667, 0.9343], ["N", "4f", 0.3255, 0.0028, 0.8278], ["N", "4f", 0.4339, 0.0875, 0.7999], ["H", "2e", 0.8749, 0.25, 0.0483], ["H", "4f", 0.1907, 0.0529, 0.3819], ["H", "4f", 0.2542, 0.6366, 0.3246], ["H", "4f", 0.4184, 0.6346, 0.7592], ["F", "2e", 0.2371, 0.25, 0.3154], ["F", "2e", 0.8272, 0.25, 0.3342], ["F", "4f", 0.0639, 0.1692, 0.5377]], "relaxed_in": "r²SCAN+rVV10", "starting_structure": "a measured one from the Crystallography Open Database"}, "ground_state": {"method": "r²SCAN+rVV10", "program": "dft", "energy_above_hull_meV_per_atom": 246, "magnetic_order": "none"}, "notes_on_the_results": {"notes": ["Every transition is moved up by 1.27 eV, which makes the least direct gap 3.24 eV, as in HSE06. The band gap in HSE06 is 3.18 eV, and without phonons nothing is absorbed between the two.", "The transition across r²SCAN+rVV10's least direct gap, at the zone-boundary point k = (0.5, 0, −0.5), is forbidden or nearly so: its Kane energy 2|p|²/m is under 0.01 eV. The first transition at that point whose mean Kane energy is 1 eV or more lies 1.66 eV higher.", "Direct absorption that is under 1 per μm, but can still matter in a thick piece, begins at the least direct gap of 3.24 eV.", "Some polarisation reaches 1 per μm at 3.77 eV, and at 4.13 eV all of them do, a spread of 0.36 eV. The first polarisation lies along b and the last at 31° from c, 90° apart. In between, the strongest absorption falls back to 0.17 per μm, at 3.92 eV.", "Up to 10 eV, the mean ε₂, smoothed by 0.1 eV, has peaks of 0.62 at 4.5 eV, 4.8 at 5.5 eV, 1.9 at 8.4 eV and 1.9 at 9.0 eV.", "Sunlight (AM1.5G) offers 1.1 mA/cm² above the band gap of 3.18 eV, of which a film 500 nm thick on a mirror, with no reflection at its front, absorbs 0.2 by direct transitions. With only the radiative loss of a perfect absorber with that gap, a film's efficiency would be 0.6%."]}, "run_times": {"this_property": ["HSE06 single point with band energies (58 atoms, 16 k-points, bands at 4 k-points): 28 s on 32 vCPUs (AMD EPYC).", "r²SCAN+rVV10 single point with independent-particle optics (58 atoms, 36 k-points, 18-point k-mesh for the optics, 271 bands, k·p interpolation between the k-points): 47 s on 16 vCPUs (AMD EPYC).", "r²SCAN+rVV10 single point with independent-particle optics (58 atoms, 36 k-points, 1 k-point for the optics, 76 empty bands): 28 s on 16 vCPUs (AMD EPYC).", "Together these used 35 vCPU-minutes."]}}